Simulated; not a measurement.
{"formula": "Sr5Sn2P6", "space_group": "Pbam", "property": "orbital make-up of the electronic states", "method": {"name": "r²SCAN+rVV10, with Löwdin's projections of the states", "program": "our DFT code", "known_error": "In our tests on 61 crystals, our DFT code and VASP agreed within 0.05 eV on a centre and 1 point on a share nine times in ten, but another choice of orbitals often changes a share by 10 to 60% of itself, and typically moves a centre by 0.1 eV, or by 0.3 for an early metal's d and 0.7 for a metal's p."}, "notes": ["Our DFT code projects the states on free atoms' orbitals, made orthogonal by Löwdin's method, and our own script averages over energy, so counts and shares are approximate.", "A shell's centre is the mean energy of the middle 80% of its filled states, over all its element's atoms, and its marks are the means around their 10% and 90% points. Its count includes its share of the bonds, so a formally empty shell has one too.", "Energies are from the valence-band top, and states are counted down to −17 eV. A shell may have gaps between its marks, so its centre is a mean and needn't be a level. Weight in a distant band can pull a mark far out, and the centre too.", "The shares of the highest filled and the lowest empty state are means over any states that are degenerate with them. Those within 0.3 eV can differ, since a flatter band nearby can outweigh that state.", "The rest of the states lies in shells that aren't named, such as most elements' outer s, or in no orbital, as between the atoms. Most metals' empty p shells aren't projected on, so their neighbours' counts and shares take in part of that weight.", "The empty d shell of Sr is projected on for the shares, and not for the counts.", "The d shell of Sr is wide enough to take in part of the neighbours' states, so its weight in the filled states can be too high.", "These states are calculated without spin–orbit coupling, which would split Sn 5p."], "caution": "The crystal's structure or ground state is in some doubt; see the notes after the results.", "values": {"filled_shells": {"Sn 5s": {"electrons_per_atom": 1.3, "centre_eV": -8.34, "lower_mark_eV": -11.4, "upper_mark_eV": -5.7}, "Sn 5p": {"electrons_per_atom": 2.4, "centre_eV": null, "lower_mark_eV": null, "upper_mark_eV": -2.2}, "P 3p": {"electrons_per_atom": 4.4, "centre_eV": -1.86, "lower_mark_eV": -4.1, "upper_mark_eV": -0.6}}, "shares_within_0.3_eV_of_the_valence_band_top_percent": {"P 3p": 85, "Sr 4d": 10, "Sn 5p": 1, "the rest": 4}, "shares_within_0.3_eV_of_the_conduction_band_bottom_percent": {"Sr 4d": 29, "P 3p": 25, "Sn 5s": 17, "Sn 5p": 14, "the rest": 16}, "shares_of_the_highest_filled_state_percent": {"P 3p": 92, "Sr 4d": 6, "the rest": 2}, "shares_of_the_lowest_empty_state_percent": {"Sr 4d": 31, "P 3p": 23, "Sn 5s": 17, "Sn 5p": 10, "the rest": 19}}, "structure": {"cell": {"a": 12.171, "b": 13.851, "c": 4.128}, "sites": [["Sr", "2a", 0, 0, 0], ["Sr", "4g", 0.119, 0.2399, 0], ["Sr", "4g", 0.1266, 0.5698, 0], ["Sn", "4h", 0.2158, 0.8963, 0.5], ["P", "4g", 0.1349, 0.8069, 0], ["P", "4h", 0.0789, 0.3953, 0.5], ["P", "4h", 0.1711, 0.0748, 0.5]], "relaxed_in": "r²SCAN+rVV10", "starting_structure": "a calculated one from the Materials Project"}, "ground_state": {"method": "r²SCAN+rVV10", "program": "our DFT code", "energy_above_hull_meV_per_atom": 0, "magnetic_order": "none"}, "notes_on_the_results": {"notes": ["Part of Sn 5p lies far down, among the s bands, which pull its lower mark down to −9.8 eV, and can pull its centre too, which comes out at −4.63 eV, so neither is given as a value.", "The remaining notes are on the crystal's structure and ground state.", "At its size, the gap in r²SCAN+rVV10 is typically 20 to 40% too narrow, by our tests, and can be under half the real one."]}, "run_times": {"this_property": ["Our DFT code, r²SCAN+rVV10 single point with density of states, 2 runs (26 atoms, 63 k-points, 280-point k-mesh for the density of states): 71 to 99 s each on 16 vCPUs (AMD EPYC).", "Of these, the runs added for the analysis of the shells (methods run: r²SCAN+rVV10) used 19 vCPU-minutes.", "Of these, the runs added for the analysis of the band edges (methods run: r²SCAN+rVV10) used 26 vCPU-minutes.", "A calculation may also rest on runs that weren't added for it."]}}